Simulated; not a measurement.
{"formula": "KLiPdF6", "space_group": "P312", "property": "Bader charges", "method": {"name": "r²SCAN, with Bader's analysis of the density", "program": "our DFT code", "known_error": "In our tests on over 100 crystals, our DFT code's and VASP's mean charges of an element differed by 0.01 e in the median, and by about 0.3 e at most, in perchlorates, where our DFT code's match a calculation with all the electrons."}, "notes": ["A Bader charge is not an oxidation state: in a salt it's usually smaller, and in an alloy it also counts how the atoms share the space.", "Our own script averages the atoms' charges, and gives any maximum of the density on a bond between two like atoms of a non-metal or metalloid to those atoms.", "The remaining notes are on the crystal's structure and ground state.", "In our tests on compounds of Rh, Ir, Pd, Pt or Au with oxygen or a halogen, the gap in r²SCAN was typically 30 to 50% narrower than HSE06's, which may itself be too wide."], "structure": {"cell": {"a": 5.183, "c": 5.829}, "sites": [["K", "1a", 0, 0, 0], ["Li", "1d", "1/3", "2/3", 0.5], ["Pd", "1f", "2/3", "1/3", 0.5], ["F", "6l", 0.3709, 0.0174, 0.6845]], "relaxed_in": "r²SCAN", "starting_structure": "a calculated one from the Alexandria database"}, "values": {"mean_charges_e": {"K": 0.93, "Li": 0.92, "Pd": 1.89, "F": -0.62}, "mean_basin_volumes_Å3": {"K": 20.1, "Li": 3.0, "Pd": 10.4, "F": 15.5}}, "ground_state": {"method": "r²SCAN", "program": "our DFT code", "energy_above_hull_meV_per_atom": 15, "magnetic_order": "none"}, "notes_on_the_results": {"notes": ["The basins leave out 7% of the cell, where the density is under 0.001 electrons per bohr³."]}, "run_times": {"this_property": ["Our DFT code, r²SCAN single point with Bader charges (9 atoms, 7×7×7 k-mesh): 7 s on 4 vCPUs (Intel Xeon)."]}}